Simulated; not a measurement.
{"formula": "NiV2Se4", "space_group": "C2/m", "property": "phonon-limited electrical resistivity", "method": {"name": "An attempt at harmonic phonons and their coupling to the electrons by linear response in r²SCAN, without spin–orbit coupling, and then at the Boltzmann equation, whose result our own script scales to the converged plasma energy", "program": "dft", "known_error": "In our tests it gave 0.35 to 1.6 times the measured resistivities of 37 compounds, and typically 0.85 times."}, "notes": ["The DFT code relaxed the crystal again in r²SCAN, where its volume is 8.4% smaller, its cell's proportions change by 7% and its atoms move by up to 0.13 Å. Linear response gave its harmonic phonons and their coupling to the electrons, on a mesh that stands for a supercell 11 Å wide. The electrons' smearing of 0.4 eV, with which the phonons were calculated, can hide a weak charge-density wave. For the sums over the Fermi surface, the phonons and their coupling were interpolated onto a much denser mesh.", "Spin fluctuations are left out, and if they are strong here they would add to the resistivity.", "The remaining notes are on the crystal's structure and ground state.", "r²SCAN can give a metal moments that are too large, or that the real one lacks, and can choose the wrong order."], "caution": "Some of these results are doubtful; see the notes after them.", "structure": {"cell": {"a": 13.004, "b": 3.636, "c": 6.201, "beta": 116.37}, "sites": [["Ni", "2a", 0, 0, 0], ["V", "4i", 0.2586, 0, 0.2992], ["Se", "4i", 0.112, 0, 0.4473], ["Se", "4i", 0.3646, 0, 0.021]], "relaxed_in": "r²SCAN", "starting_structure": "a measured one from the Crystallography Open Database"}, "values": {"resistivity_300K_microohm_cm": null}, "ground_state": {"method": "r²SCAN", "program": "dft", "energy_above_hull_meV_per_atom": 15, "magnetic_order": "antiferromagnetic"}, "notes_on_the_results": {"notes": ["No value is given. The ground state has moments, which a run in PBEsol didn't keep, and this calculation is of the crystal without them.", "The run for the linear response has 8.6 times as many states at the Fermi level as the ground state's, so its coupling could be that of another state. Relaxed again, its volume is 8.4% smaller, its cell's proportions change by 7% and its atoms move by up to 0.13 Å. The run's numbers follow all the same. They may be far off.", "By the Boltzmann equation, phonons give a perfect crystal 104 μΩ cm at 300 K, as the inverse of its mean conductivity. Its principal values are 80.0 along b, 85.1 at 21° to a and 221 at 7° to c.", "Carriers, in r²SCAN: a plasma energy of 2.57 eV, 0.67 states per eV per atom at the Fermi level, and a root mean square speed of 0.25 × 10⁶ m/s. The plasma energy is a root mean square over directions. Its principal values are 1.73 at 6° to c, 2.88 at 21° to a and 2.93 along b.", "Scattering: λ = 0.70, and λ_tr = 0.71 with each collision counted by how much it turns the current. Half of λ_tr comes from phonons under 14.8 meV. The lifetime, by Drude's formula, is 7.08 fs.", "In μΩ cm, the resistivity is 1207 λ_tr over the square of the plasma energy in eV, times 0.96 for how fully 300 K excites the phonons, and times 0.84 for the rest: the current favours the states that scatter least, and the bands change within kT of the Fermi level. With only the temperature and the phonons' excitation changed, as in Ziman's formula, it rises by 0.363% per K at 300 K, and falls to 16.8 μΩ cm at 77 K, where that formula errs high. Half of the resistivity at 77 K comes from phonons under 12.8 meV.", "The mean free path, weighted by the current, is 2.40 nm. That is so short that a real crystal's resistivity would begin to saturate, below this value. A square wire 8 nm wide along b, the best of three directions at right angles, would have 96.0 μΩ cm, if its walls scatter every electron diffusely. Wires in other directions may differ: in our two tests on cubic metals, they gave up to 7% more in NiAl, and about twice as much in ReO₃.", "By Drude's formula, the resistivity is scaled from the plasma energy on the Fermi surface's mesh to the converged one. The mean free path isn't scaled, and its change with the mesh isn't given. With an eighth of the points on the mesh for the Fermi surface, the resistivity comes out within 1%, and the wire's differs by under 1%. The density of states on the mesh for the Fermi surface is 7% above the converged one, so λ is probably about as much too high. The figure that is given for the states at the Fermi level is the converged one, and not the mesh's. There were 2 runs, in which the phonons' mesh, the k-points and the Fermi surface's mesh stood for supercells of the following widths. At 11, 34 and 92 Å, the Fermi surface wasn't well resolved, and λ was 0.70. The run at 11, 34 and 138 Å gave this result. The phonons' own mesh wasn't refined. The phonons were calculated directly at none of the wavevectors that would double the primitive cell, so an instability there could be missed.", "The remaining notes are on the crystal's structure and ground state.", "Its volume ends 8% larger than in the measured structure from which it began, which is beyond the usual error.", "Learned potentials relaxed some other structures of this formula and put them higher, and DFT didn't calculate them, so one may still be lower.", "In its magnetic order, a distortion shifts atoms by up to 0.02 Å, which is averaged out in the structure that is given.", "The ground state's bands, in r²SCAN, touch or overlap only slightly, and that functional can close a real gap."]}, "run_times": {"this_property": ["r²SCAN single point (7 atoms, 64 k-points): 6 s on 4 vCPUs (AMD EPYC).", "r²SCAN single point (7 atoms, 864 k-points): 11 s on 16 vCPUs (AMD EPYC).", "r²SCAN relaxation, 2 runs (7 atoms): 11 s (384 k-points, 4 steps) and 13 s (288 k-points, 8 steps) on 16 vCPUs (AMD EPYC).", "r²SCAN DFPT electron–phonon coupling with its ground state, Boltzmann resistivity and Eliashberg equations, 2 runs (7 atoms, 405 k-points, 15-point q-mesh): 3.0 h (7,680-point fine k- and q-mesh) and 3.4 h (25,920-point fine k- and q-mesh) on 60 vCPUs (Intel Xeon).", "Together these used 382 vCPU-hours."]}}